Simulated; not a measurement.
{"material": "GaN with Ca on 8.33% of the cation sites and Si on 8.33% of the cation sites, as a (0001) film at -2% biaxial strain", "series": ["GaN with 4 X on cation sites and 4 Si on cation sites, in a cell of 48 formula units, as a film at -2% strain: the element X changes", "GaN with 4 Ca on cation sites and 4 X on cation sites, in a cell of 48 formula units, as a film at -2% strain: the element X changes", "GaN with 4 Ca on cation sites and 4 Si on cation sites, in a cell of 48 formula units, as a film: the strain changes", "GaN with n Ca on cation sites and n Si on cation sites, in a cell of 48 formula units, as a film at -2% strain: the number n changes"], "method": "Plane-wave PAW DFT in our DFT code, with static nuclei, in a neutral periodic cell of 48 formula units, Ga40Ca4Si4N48. Structures were searched with the learned potential PET-MAD, which also proposed the steps, and relaxed on r²SCAN+rVV10's forces at the k-point (¼, ¼, ¼). Values in r²SCAN, PBEsol and LDA are each relaxed again in that functional, on its own lattice, and HSE06's are single points on the r²SCAN+rVV10 structures. Energies, gaps and charges are taken on four k-points that include Γ, after a search for lower electronic states, which also tries spin in the main method, and in the others if the gap is narrow. A gap is between the last filled and the first empty level there, a defect's included. The smooth cutoff is centred at 570 eV, or 510 eV in HSE06. The film is a bulk cell with no surfaces, whose plane is held at this strain from the same composition's stress-free wurtzite phase (positive is tensile). Its height is free. The cations are in one fixed quasi-random arrangement. Coordinations are Hoppe's effective ones, with their weighted bond lengths. The layered structure is the wurtzite's own cell, relaxed with each column's mean buckling held at zero, so it needn't be a minimum. Two cells' levels are lined up by the mean electrostatic potential at their N atoms. There is no vibrational, surface or interface energy.", "known_errors": ["The checks against measurements give mean differences, for r²SCAN+rVV10 unless another method is named. Our marks were set beforehand. A value's is in brackets, and changes between compositions or stresses have to be within 50% of their size, with 80% going the right way.", "The lattice constant a, against AlScN and GaScN films: 0.8% off on 13 values (mark 1%); the changes are 31% off; 9 of 9 go the right way. This met our marks.", "The ratio c/a, against AlScN, AlBN, GaScN and ZnMgO films: 0.9% off on 20 values (mark 1.5%); the changes are 33% off; 12 of 12 go the right way. This met our marks.", "The HSE06 gap, against AlScN, AlBN, AlYN and ZnMgO films: 12% off on 13 values (mark 10%); the changes are 39% off; 7 of 8 go the right way. This missed our marks.", "The dopant's share past which rock salt is lower than wurtzite, against where it first appears in films: 33% off on 4 values (mark 25%). This missed our marks. It's 49% against 35 to 40% in AlScN, 37% against 58% in ZnMgO, and 19% against 30% in AlCrN.", "Other dopants weren't checked, nor the effects of vacancies or strain.", "VASP's r²SCAN+rVV10 differs by 1% on 7 energies (of 339 meV per formula unit on average).", "In undoped crystals, on 33 energies (of 350 meV per formula unit on average), the differences from the RPA are 3% for r²SCAN+rVV10, 5% for r²SCAN, 9% for PBEsol, 6% for LDA and 4% for HSE06.", "A doped cell's stress-free phases are searched twice, the second time harder. So a lower form may remain.", "Another quasi-random arrangement of the dopants changed 36 energies between phases by 5% on average, and 27 meV per formula unit at most."], "energy_over_the_wurtzite_phase_meV_per_formula_unit": {"layered hexagonal (held flat)": {"r²SCAN+rVV10": 633.2, "r²SCAN": 616.3, "PBEsol": 592.9, "LDA": 623.8, "HSE06": 629.7, "methods_agree_on_the_sign": "yes"}}, "lowest_of_these": {"r²SCAN+rVV10": "wurtzite", "r²SCAN": "wurtzite", "PBEsol": "wurtzite", "LDA": "wurtzite", "HSE06": "wurtzite"}, "changes": {"from": "GaN with Ca on 8.33% of the cation sites and Si on 8.33% of the cation sites, as a (0001) film at 0% biaxial strain", "the layered hexagonal (held flat) phase's energy over the wurtzite phase's, in meV per formula unit": {"r²SCAN+rVV10": 85.9, "r²SCAN": 75.8, "PBEsol": 77.5, "LDA": 87.4, "HSE06": 77.3, "methods_agree_on_the_sign": "yes"}, "the wurtzite phase's gap, in eV": {"r²SCAN+rVV10": 0.09, "r²SCAN": 0.09, "PBEsol": 0.09, "LDA": 0.09, "HSE06": 0.1, "methods_agree_on_the_sign": "yes"}, "the wurtzite phase's last filled and first empty levels, in eV": {"HSE06": [0.04, 0.13]}}, "phases": {"wurtzite": {"search": "PET-MAD relaxed 17 starts, of which 17 kept this phase, and r²SCAN+rVV10 refined 1.", "r²SCAN+rVV10": {"a_A": 3.137, "c_A": 5.275, "c_over_a": 1.682, "mean_u": 0.3715, "least_and_most_buckling_of_a_column_A": [0.52, 0.81], "volume_per_cation_site_A3": 22.48, "by_element": {"Ga": {"coordination": 3.9, "bond_A": 1.927, "bader_charge_e": 1.66}, "Ca": {"coordination": 4.0, "bond_A": 2.213, "bader_charge_e": 1.43}, "Si": {"coordination": 3.9, "bond_A": 1.776, "bader_charge_e": 3.14}, "N": {"coordination": 3.7, "bond_A": 1.911, "bader_charge_e": -1.76}}, "mean_stress_in_the_plane_GPa": -8.3}, "r²SCAN": {"a_A": 3.144, "c_A": 5.284}, "PBEsol": {"a_A": 3.142, "c_A": 5.284}, "LDA": {"a_A": 3.113, "c_A": 5.238}, "gap_eV": {"r²SCAN+rVV10": 2.11, "r²SCAN": 2.11, "PBEsol": 1.65, "LDA": 1.87, "HSE06": 3.04}}, "layered hexagonal (held flat)": {"r²SCAN+rVV10": {"a_A": 3.137, "c_A": 5.511, "c_over_a": 1.757, "mean_u": 0.5, "least_and_most_buckling_of_a_column_A": [0.0, 0.0], "volume_per_cation_site_A3": 23.48, "by_element": {"Ga": {"coordination": 3.3, "bond_A": 1.858, "bader_charge_e": 1.64}, "Ca": {"coordination": 3.9, "bond_A": 2.209, "bader_charge_e": 1.43}, "Si": {"coordination": 3.6, "bond_A": 1.733, "bader_charge_e": 3.13}, "N": {"coordination": 3.0, "bond_A": 1.843, "bader_charge_e": -1.75}}, "mean_stress_in_the_plane_GPa": -17.4}, "r²SCAN": {"a_A": 3.144, "c_A": 5.583}, "PBEsol": {"a_A": 3.142, "c_A": 5.589}, "LDA": {"a_A": 3.113, "c_A": 5.471}, "gap_eV": {"r²SCAN+rVV10": 1.51, "r²SCAN": 1.51, "PBEsol": 1.15, "LDA": 1.29, "HSE06": 2.4}, "last_filled_and_first_empty_levels'_shifts_from_the_wurtzite_phase_eV": {"HSE06": [0.04, -0.6]}}}, "r²SCAN+rVV10_structure_of_the_wurtzite_phase": {"cell_A": [[9.411, 0.0, 0.0], [0.0, 10.867, 0.0], [0.0, 0.0, 10.55]], "fractional_positions": {"Ga": "0.9983 0.9993 0.9994; 0.1658 0.2492 0.9956; 0.9994 0.1679 0.2485; 0.1624 0.4133 0.2528; 0.0015 0.9997 0.5002; 0.1677 0.2534 0.4996; 0.9974 0.1681 0.7485; 0.1687 0.4152 0.7403; 0.0035 0.4989 0.9962; 0.1670 0.7503 0.0068; 0.9972 0.6637 0.2538; 0.1663 0.9170 0.2496; 0.9992 0.5007 0.5014; 0.1591 0.7505 0.4981; 0.9999 0.6672 0.7490; 0.1594 0.9159 0.7567; 0.3335 0.9959 0.9945; 0.5000 0.2553 0.0043; 0.3320 0.1674 0.2444; 0.4991 0.4172 0.2497; 0.4951 0.2526 0.4954; 0.3332 0.1611 0.7541; 0.3278 0.5004 0.0124; 0.4995 0.7430 0.0046; 0.5036 0.9182 0.2530; 0.5067 0.7476 0.4941; 0.5022 0.9124 0.7518; 0.8317 0.2580 0.9946; 0.6662 0.1681 0.2558; 0.6666 0.9987 0.5025; 0.8343 0.2492 0.4975; 0.6660 0.1686 0.7411; 0.8353 0.4188 0.7468; 0.6704 0.5024 0.0028; 0.8343 0.7482 0.9958; 0.8314 0.9179 0.2578; 0.6689 0.5012 0.4951; 0.8344 0.7510 0.5014; 0.6717 0.6677 0.7445; 0.8387 0.9147 0.7464", "Ca": "0.3339 0.0060 0.5090; 0.5009 0.4101 0.7575; 0.3338 0.6690 0.7551; 0.6679 0.0078 0.9921", "Si": "0.3334 0.6610 0.2535; 0.3290 0.4981 0.4917; 0.8356 0.4180 0.2502; 0.6701 0.6640 0.2538", "N": "0.9963 0.9997 0.1854; 0.1637 0.2522 0.1805; 0.0012 0.1689 0.4331; 0.1714 0.4249 0.4349; 0.0004 0.0050 0.6843; 0.1662 0.2468 0.6855; 0.9960 0.1680 0.9361; 0.1700 0.4163 0.9320; 0.9879 0.4935 0.1899; 0.1784 0.7392 0.1985; 0.9952 0.6625 0.4345; 0.1502 0.9074 0.4256; 0.0017 0.4993 0.6845; 0.1470 0.7601 0.6762; 0.0038 0.6641 0.9402; 0.1629 0.9145 0.9446; 0.3353 0.9967 0.1842; 0.5027 0.2519 0.1893; 0.3293 0.1908 0.4198; 0.4901 0.4282 0.4359; 0.3297 0.9934 0.7177; 0.4944 0.2261 0.6707; 0.3354 0.1684 0.9412; 0.4980 0.4253 0.9732; 0.3277 0.5084 0.2011; 0.5028 0.7280 0.2023; 0.3325 0.6536 0.4246; 0.5157 0.9059 0.4290; 0.3192 0.4924 0.6494; 0.5215 0.7558 0.6703; 0.3301 0.6633 0.9664; 0.4849 0.8985 0.9340; 0.6696 0.0026 0.2025; 0.8307 0.2673 0.1891; 0.6662 0.1698 0.4382; 0.8353 0.4155 0.4182; 0.6707 0.9991 0.6898; 0.8349 0.2542 0.6802; 0.6641 0.1994 0.9200; 0.8359 0.4238 0.9340; 0.6830 0.5067 0.2006; 0.8192 0.7434 0.1909; 0.6729 0.6638 0.4189; 0.8344 0.9169 0.4410; 0.6853 0.5077 0.6719; 0.8365 0.7491 0.6837; 0.6671 0.6650 0.9353; 0.8533 0.9045 0.9262"}}, "run_times": ["one phase's search with PET-MAD, and its r²SCAN+rVV10 relaxations in our DFT code, 2 runs (96 atoms): 148 to 157 s each on 8 vCPUs (AMD EPYC).", "one phase's r²SCAN+rVV10 relaxations in our DFT code as a clamped film, with starts and steps from PET-MAD (96 atoms): 205 s on 8 vCPUs (Intel Xeon).", "one route's r²SCAN+rVV10 relaxations and elastic bands in our DFT code, with starts and steps from PET-MAD (96 atoms): 1,353 s on 8 vCPUs (AMD EPYC 9755).", "r²SCAN+rVV10 single points in our DFT code, with a search for lower electronic states and Bader charges (96 atoms): 559 s on 8 vCPUs (AMD EPYC 9755).", "the phases, bands and saddle relaxed again in r²SCAN, in our DFT code, with steps from PET-MAD (96 atoms): 699 s on 8 vCPUs (AMD EPYC 9755).", "r²SCAN single points in our DFT code, with a search for lower electronic states (96 atoms): 137 s on 8 vCPUs (AMD EPYC 9755).", "the phases, bands and saddle relaxed again in PBEsol, in our DFT code, with steps from PET-MAD (96 atoms): 673 s on 8 vCPUs (AMD EPYC 9755).", "PBEsol single points in our DFT code, with a search for lower electronic states (96 atoms): 90 s on 8 vCPUs (AMD EPYC 9755).", "the phases, bands and saddle relaxed again in LDA, in our DFT code, with steps from PET-MAD (96 atoms): 982 s on 8 vCPUs (AMD EPYC 9755).", "LDA single points in our DFT code, with a search for lower electronic states (96 atoms): 73 s on 8 vCPUs (AMD EPYC 9755).", "HSE06 single points in our DFT code, with a search for lower electronic states (96 atoms): 30 s on one H100."]}